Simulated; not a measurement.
{"material": "amorphous SiO₂/largely crystalline HfO₂ with an oxide layer of 75% Tb and 25% Ca", "family": "dipole layers between amorphous silica and largely crystalline hafnia", "design": {"dopant": "Tb", "codopant": "Ca", "share": 25}, "added_cations_1e14_per_cm2": {"Ca": 1.81, "Tb": 5.44}, "method": "Learned potentials made this structure. NEP89 quenched the two films, and PET-MAD relaxed them, and then, with every mass set to 25 u, melted the middle of the stack at 5000 K, held it at 3200 K for 4.5 ps, cooled it to 1400 K in 9 ps and then to 100 K, and relaxed it. r²SCAN in our DFT code at 500 eV (PAW, Γ point, dipole correction) then relaxed it for up to 12 steps, towards 0.12 eV/Å. Atoms tagged 0 stayed where the potentials put them, and those tagged 2 moved as one body. The undoped stacks' and crystalline oxides' values were calculated beforehand in our DFT code, with the same PAW files. A threshold shift is the vacuum step of a blank, which is the same stack with a layer of HfO₂, less this stack's. The learned potential is poor for open 4f shells, so it melted Y in place of Tb, and only the DFT relaxation tells the two apart. There Tb is trivalent, with its 4f electrons held in the core, so their levels are left out of the gap.", "check_against_measurements": "This method missed its check: for six elements, differences between mean shifts were 0.32 V off, where 0.25 was allowed and predicting no change gives 0.44. That supports a large change's direction, and not its size. The other quantities are unchecked. No measured shift was compared for Ca. No measured shift was compared for Tb.", "limits": "There is no silicon channel, gate metal or fixed charge, and the layer was put at the interface by hand. The potentials have no explicit long-range electrostatics. PET-MAD's energies favour large dipoles more than r²SCAN's do, so it probably exaggerates differences between layers. The slab's free faces can set its gap. The melt's height is fixed by an assumed volume for each oxide, which the added thickness mostly repeats.", "note": "This is one small glass. Its step scatters from glass to glass by 0.6 to 1.2 V, depending on the layer, so only the mean of many is a prediction. A state's shares are as our DFT code divides it among the atoms, and another division would give other shares.", "caution": "Some of these results are doubtful; see the notes after them.", "zero_of_the_shifts": "The blank only adds HfO₂ to HfO₂, which should shift nothing, yet its vacuum step lies 0.26 ± 0.05 V from that of the stack with no layer, for an unknown cause. So the zero of these shifts is unsure by about that much, and those from the blank were mostly more negative than the measured ones.", "threshold_shift_of_all_cells_V": {"mean": -0.544, "standard_error": 0.074, "cells": 127, "mean_from_the_stack_with_no_layer": -0.282}, "r2SCAN": {"vacuum_step_hafnia_less_silica_eV": -0.867, "slab_gap_eV": 3.841, "highest_filled_state_shares": {"O": 0.95, "Si": 0.01, "Hf": 0.02, "Ca": 0.0, "Tb": 0.01}, "lowest_empty_state_shares": {"O": 0.4, "Si": 0.0, "Hf": 0.6, "Ca": 0.0, "Tb": 0.0}, "threshold_shift_V": -0.955, "largest_force_left_eV_per_angstrom": 0.073, "dopants": {"Ca": {"effective_coordination_number": 4.11, "oxygen_bond_angstrom": 2.306, "share_of_its_oxygens_on_Si": 0.11, "share_of_its_oxygens_on_Hf": 0.78}, "Tb": {"effective_coordination_number": 4.9, "oxygen_bond_angstrom": 2.261, "share_of_its_oxygens_on_Si": 0.59, "share_of_its_oxygens_on_Hf": 0.48}}, "Si_O_Si_bridges": 41, "oxygens_on_one_Si": 14, "O_O_bonds": 0}, "structure_from_the_learned_potentials": {"cell_angstrom": [10.5, 10.5, 29.0], "elements": "O O Si O O O O O O Si Si Si Si O O Si O Si O O O Si Si O O Si O O Si O O O O Si O Si Si O O Si O O O O O O O O Si O O O Si O O O O Si Si Si Si O Si Si O O O O O Si O O Hf O O Hf O Hf Hf O O O Hf Hf O O Hf O Hf O Hf O O O Hf O Hf O O O O O Hf O O O O O O O O O O O O O O O O Hf O O Hf Hf O O O Hf O O Hf Hf O O O Hf O O Hf Hf O Hf Hf Hf Ca O Tb O O Tb Tb Tb O Ca O Tb O O O O O Tb O", "tags": "1100100101001000111011101110101010011110011010010110010101100001001110102121212121212111222222121111122122221112111121111112112222112222122121221111111111111111111", "positions_angstrom": [[3.071, 2.394, 14.932], [4.896, 1.744, 10.166], [0.344, 5.976, 6.178], [9.718, 9.804, 5.367], [7.106, 2.807, 9.99], [4.152, 6.838, 7.865], [7.251, 0.693, 5.251], [1.777, 9.152, 9.686], [0.529, 8.757, 7.486], [6.805, 1.436, 13.535], [0.458, 9.596, 8.858], [3.5, 6.407, 6.438], [2.171, 9.53, 11.186], [6.832, 5.11, 6.729], [0.654, 3.058, 7.91], [5.507, 4.121, 6.597], [6.914, 0.069, 9.697], [5.695, 8.724, 15.098], [7.472, 5.211, 9.11], [6.113, 8.684, 7.871], [2.436, 1.991, 9.757], [6.192, 4.066, 9.416], [9.084, 9.341, 11.362], [4.323, 5.068, 5.982], [1.55, 7.444, 18.143], [1.734, 6.561, 12.04], [4.555, 4.369, 13.298], [5.189, 3.599, 8.105], [0.934, 2.059, 9.162], [5.562, 2.706, 5.725], [3.068, 5.757, 11.549], [8.28, 10.356, 7.455], [7.541, 0.455, 14.615], [6.818, 10.139, 8.138], [4.544, 0.043, 5.335], [3.495, 1.542, 10.899], [4.018, 2.8, 13.712], [6.494, 0.843, 12.004], [9.695, 9.24, 9.823], [5.759, 1.071, 5.888], [3.595, 9.379, 7.486], [4.554, 8.429, 9.881], [5.288, 4.642, 10.625], [9.48, 6.137, 7.108], [3.342, 2.372, 12.26], [8.721, 3.647, 7.459], [3.735, 7.748, 5.476], [9.104, 0.419, 11.777], [0.486, 8.895, 5.852], [0.014, 2.268, 10.493], [7.684, 8.504, 11.311], [1.92, 6.02, 6.656], [4.563, 8.34, 8.29], [4.688, 7.435, 15.208], [1.916, 9.595, 5.407], [0.457, 6.182, 11.142], [0.292, 7.362, 5.282], [6.436, 1.412, 10.48], [4.578, 5.349, 11.935], [8.717, 0.44, 5.983], [3.476, 9.358, 5.857], [0.119, 4.393, 5.7], [10.071, 3.192, 6.694], [10.482, 1.31, 11.809], [9.642, 1.796, 5.982], [0.574, 0.648, 8.482], [9.901, 8.429, 12.424], [2.239, 8.208, 12.102], [5.522, 6.594, 12.384], [8.234, 5.179, 7.596], [0.145, 2.076, 13.198], [5.866, 0.78, 7.485], [6.564, 5.959, 22.222], [0.48, 4.888, 18.54], [4.816, 7.072, 21.931], [2.431, 5.053, 18.592], [6.563, 4.586, 23.694], [4.512, 2.416, 19.561], [1.317, 3.295, 23.322], [3.68, 9.176, 18.176], [3.066, 4.586, 23.693], [6.279, 1.037, 20.023], [8.316, 8.546, 23.318], [3.296, 7.573, 16.755], [1.318, 9.801, 21.735], [7.671, 9.904, 18.719], [5.173, 6.24, 19.424], [4.964, 6.89, 17.697], [3.064, 5.959, 22.219], [3.065, 9.836, 23.694], [10.066, 0.712, 22.218], [10.065, 4.589, 23.695], [3.066, 2.145, 23.749], [6.566, 7.395, 23.747], [9.357, 1.583, 14.653], [1.317, 4.55, 21.738], [10.294, 6.636, 17.655], [6.534, 4.259, 15.789], [2.429, 9.095, 15.627], [8.866, 7.967, 18.03], [7.081, 6.008, 20.057], [8.314, 4.55, 21.739], [8.316, 3.295, 23.322], [5.813, 9.626, 16.532], [10.066, 2.147, 23.746], [3.065, 7.395, 23.744], [4.816, 1.824, 21.931], [10.066, 7.398, 23.746], [8.648, 5.19, 17.651], [1.362, 6.381, 13.594], [9.511, 3.264, 15.693], [8.314, 9.8, 21.734], [8.287, 1.41, 17.213], [10.05, 0.437, 20.078], [3.021, 0.84, 20.15], [3.182, 6.322, 20.057], [8.315, 7.075, 21.93], [9.682, 6.484, 20.051], [2.557, 3.148, 19.276], [7.874, 3.498, 16.871], [10.296, 6.964, 15.731], [7.45, 3.24, 18.936], [8.946, 4.582, 19.558], [6.565, 0.71, 22.221], [10.005, 10.219, 15.242], [2.73, 5.621, 16.769], [10.065, 9.838, 23.688], [1.317, 8.546, 23.318], [4.815, 9.797, 21.737], [1.317, 1.827, 21.931], [8.045, 8.053, 19.843], [1.168, 1.662, 19.45], [4.816, 4.548, 21.736], [6.566, 2.145, 23.747], [6.566, 9.836, 23.693], [4.816, 8.543, 23.32], [8.384, 5.687, 13.385], [8.315, 1.826, 21.93], [3.065, 0.71, 22.222], [8.291, 1.337, 19.238], [1.315, 7.075, 21.929], [5.5, 9.943, 18.558], [10.065, 5.961, 22.222], [4.816, 3.294, 23.32], [2.209, 8.66, 19.848], [1.125, 0.139, 11.764], [0.681, 8.46, 14.383], [5.281, 9.539, 13.79], [9.888, 2.81, 19.594], [3.013, 0.653, 16.375], [5.537, 8.838, 11.738], [6.442, 5.911, 14.466], [3.539, 10.424, 11.286], [10.282, 5.028, 14.45], [4.636, 1.308, 17.953], [8.22, 9.577, 16.427], [5.391, 2.001, 14.014], [6.049, 8.279, 19.725], [7.975, 2.532, 13.441], [1.391, 1.01, 17.682], [4.712, 4.325, 18.918], [8.866, 6.51, 11.583], [7.182, 8.024, 15.081]]}, "structure_after_r2SCAN": {"cell_angstrom": [10.5, 10.5, 29.0], "elements": "O O Si O O O O O O Si Si Si Si O O Si O Si O O O Si Si O O Si O O Si O O O O Si O Si Si O O Si O O O O O O O O Si O O O Si O O O O Si Si Si Si O Si Si O O O O O Si O O Hf O O Hf O Hf Hf O O O Hf Hf O O Hf O Hf O Hf O O O Hf O Hf O O O O O Hf O O O O O O O O O O O O O O O O Hf O O Hf Hf O O O Hf O O Hf Hf O O O Hf O O Hf Hf O Hf Hf Hf Ca O Tb O O Tb Tb Tb O Ca O Tb O O O O O Tb O", "tags": "1100100101001000111011101110101010011110011010010110010101100001001110102121212121212111222222121111122122221112111121111112112222112222122121221111111111111111111", "positions_angstrom": [[2.918, 2.613, 14.817], [4.867, 1.767, 10.083], [0.344, 5.976, 6.178], [9.718, 9.804, 5.367], [7.09, 2.825, 9.963], [4.152, 6.838, 7.865], [7.251, 0.693, 5.251], [1.762, 9.169, 9.692], [0.529, 8.757, 7.486], [6.662, 1.501, 13.477], [0.458, 9.596, 8.858], [3.5, 6.407, 6.438], [2.144, 9.596, 11.18], [6.832, 5.11, 6.729], [0.654, 3.058, 7.91], [5.507, 4.121, 6.597], [6.894, 0.087, 9.688], [5.572, 8.847, 14.981], [7.48, 5.226, 9.105], [6.113, 8.684, 7.871], [2.409, 2.034, 9.721], [6.186, 4.089, 9.399], [9.018, 9.359, 11.264], [4.323, 5.068, 5.982], [1.382, 7.729, 17.952], [1.714, 6.638, 11.979], [4.529, 4.463, 13.219], [5.189, 3.599, 8.105], [0.909, 2.065, 9.15], [5.562, 2.706, 5.725], [3.048, 5.838, 11.476], [8.28, 10.356, 7.455], [7.433, 0.528, 14.516], [6.818, 10.139, 8.138], [4.544, 0.043, 5.335], [3.478, 1.609, 10.849], [3.936, 2.93, 13.635], [6.393, 0.882, 11.957], [9.651, 9.248, 9.747], [5.759, 1.071, 5.888], [3.595, 9.379, 7.486], [4.494, 8.467, 9.865], [5.271, 4.678, 10.584], [9.48, 6.137, 7.108], [3.314, 2.49, 12.167], [8.721, 3.647, 7.459], [3.735, 7.748, 5.476], [9.023, 0.437, 11.685], [0.486, 8.895, 5.852], [-0.043, 2.292, 10.447], [7.641, 8.5, 11.2], [1.92, 6.02, 6.656], [4.563, 8.34, 8.29], [4.576, 7.557, 15.071], [1.916, 9.595, 5.407], [0.465, 6.27, 11.041], [0.292, 7.362, 5.282], [6.395, 1.441, 10.438], [4.55, 5.426, 11.859], [8.717, 0.44, 5.983], [3.476, 9.358, 5.857], [0.119, 4.393, 5.7], [10.071, 3.192, 6.694], [10.397, 1.332, 11.76], [9.642, 1.796, 5.982], [0.574, 0.648, 8.482], [9.845, 8.455, 12.308], [2.216, 8.279, 12.091], [5.503, 6.668, 12.285], [8.234, 5.179, 7.596], [0.023, 2.135, 13.124], [5.866, 0.78, 7.485], [6.371, 6.175, 22.012], [0.33, 5.112, 18.424], [4.622, 7.289, 21.721], [2.282, 5.216, 18.387], [6.37, 4.802, 23.484], [4.312, 2.583, 19.35], [1.123, 3.512, 23.112], [3.536, 9.388, 17.935], [2.873, 4.802, 23.483], [6.087, 1.232, 19.822], [8.122, 8.762, 23.108], [3.11, 7.743, 16.551], [1.124, 10.017, 21.526], [7.508, 10.081, 18.57], [4.972, 6.416, 19.27], [4.707, 7.002, 17.539], [2.871, 6.175, 22.01], [2.871, 10.052, 23.484], [9.872, 0.929, 22.008], [9.872, 4.805, 23.485], [2.872, 2.362, 23.539], [6.372, 7.611, 23.537], [9.212, 1.715, 14.569], [1.123, 4.766, 21.529], [10.158, 6.841, 17.523], [6.377, 4.345, 15.636], [2.332, 9.27, 15.41], [8.667, 8.107, 17.865], [6.898, 6.2, 19.849], [8.12, 4.767, 21.53], [8.122, 3.511, 23.112], [5.706, 9.753, 16.39], [9.872, 2.363, 23.536], [2.871, 7.611, 23.535], [4.622, 2.04, 21.722], [9.872, 7.614, 23.536], [8.507, 5.371, 17.456], [1.324, 6.462, 13.523], [9.403, 3.411, 15.574], [8.12, 10.016, 21.524], [8.144, 1.567, 17.038], [9.863, 0.628, 19.883], [2.836, 1.026, 19.934], [2.975, 6.511, 19.861], [8.121, 7.291, 21.721], [9.493, 6.691, 19.862], [2.361, 3.301, 19.005], [7.745, 3.659, 16.714], [10.159, 7.178, 15.599], [7.281, 3.427, 18.763], [8.769, 4.776, 19.367], [6.371, 0.926, 22.012], [9.911, 10.363, 15.102], [2.419, 5.818, 16.546], [9.871, 10.055, 23.478], [1.123, 8.762, 23.108], [4.621, 10.013, 21.527], [1.123, 2.043, 21.722], [7.845, 8.236, 19.661], [0.971, 1.835, 19.222], [4.623, 4.764, 21.527], [6.373, 2.361, 23.538], [6.372, 10.052, 23.483], [4.622, 8.759, 23.111], [8.381, 5.777, 13.308], [8.121, 2.042, 21.721], [2.871, 0.926, 22.013], [8.116, 1.521, 19.056], [1.121, 7.291, 21.72], [5.35, 10.135, 18.372], [9.871, 6.177, 22.013], [4.623, 3.51, 23.11], [2.088, 8.921, 19.634], [1.053, 0.172, 11.743], [0.572, 8.612, 14.225], [5.151, 9.682, 13.695], [9.713, 3.0, 19.352], [2.868, 0.809, 16.204], [5.519, 8.911, 11.69], [6.41, 6.035, 14.343], [3.492, 10.506, 11.268], [10.284, 5.167, 14.444], [4.483, 1.492, 17.745], [8.126, 9.693, 16.29], [5.245, 2.044, 13.978], [5.841, 8.454, 19.514], [7.807, 2.625, 13.352], [1.188, 1.136, 17.479], [4.495, 4.502, 18.749], [8.848, 6.508, 11.446], [7.064, 8.156, 14.935]]}, "notes_on_the_results": {"known_limit": "Where our DFT code holds a lanthanide's 4f shell in the core, it uses pslibrary's PAW files with an added f projector. That projector was set by agreement with VASP, so a repeat in VASP isn't wholly independent. "}, "run_times": ["melt and quench of 2 cells with the learned potential PET-MAD, 64 runs (163 atoms): 2,043 to 5,479 s each on 4 vCPUs (AMD EPYC, Intel Xeon).", "r²SCAN relaxation in our DFT code, 127 runs (163 atoms): 131 to 1,026 s each on 16 vCPUs (AMD EPYC, Intel Xeon).", "HSE06 single point in our DFT code, 4 runs (163 atoms): 568 to 912 s each on 16 vCPUs (AMD EPYC, Intel Xeon)."]}